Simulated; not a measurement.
{"formula": "Y2ZrCo2", "space_group": "Immm", "property": "magnetic moments under pressure", "method": {"name": "r²SCAN, from cells of slightly less and more volume with the shape and atoms relaxed, at 0 K", "program": "dft", "known_error": "In our tests of r²SCAN on three strongly magnetic metals, the net moment's fall with pressure was within 12% of the measured one in two of them, but three times too small in YFe₂, and in 29 crystals whose d ln m/d ln V was 1 or more, another meta-GGA found no magnetic order in half, and typically differed by a factor of two in the rest."}, "notes": ["The remaining notes are on the crystal's structure and ground state.", "r²SCAN puts the magnetic metals Cr, Fe and Co too low in energy beside many of their compounds, so one that has been made can seem unstable, most of all where that element is among its competing phases.", "r²SCAN can give a metal moments that are too large, or that the real one lacks, and can choose the wrong order."], "caution": "The crystal's structure or ground state is in some doubt; see the notes after the results.", "structure": {"cell": {"a": 3.765, "b": 5.783, "c": 9.509}, "sites": [["Y", "4i", 0, 0, 0.3005], ["Zr", "2b", 0, 0.5, 0.5], ["Co", "4g", 0, 0.3031, 0]], "relaxed_in": "r²SCAN", "starting_structure": "a calculated one from the Alexandria database"}, "values": {"log_moment_slope_with_log_volume": 4.6, "hydrostatic_bulk_modulus_GPa": 73.1}, "ground_state": {"method": "r²SCAN", "program": "dft", "energy_above_hull_meV_per_atom": 101, "magnetic_order": "antiferromagnetic"}, "notes_on_the_results": {"notes": ["With 2% less and more volume (steps of 0.02 in ln V), and the shape and atoms relaxed, in the same magnetic order, the pressure changes by +1.54 and −1.38 GPa, which is a bulk modulus of 73.1 GPa. Each 1% of volume changes a by 0.11%, b by 0.37% and c by 0.53%.", "The integral of the spin density's size, which is 0.57 μB per atom, changes by −9.36% when squeezed and by +9.03% when stretched, so d ln m/d ln V is 4.60.", "The remaining notes are on the crystal's structure and ground state.", "In its magnetic order, a distortion strains the crystal by up to 0.3% and shifts atoms by up to 0.02 Å, which is averaged out in the structure that is given."]}, "run_times": {"this_property": ["r²SCAN relaxation in a fixed cell, 7 runs (10 atoms, 480 k-points, spin-polarised): from 57 s (4 steps) to 2.1 min (2 steps) on 16 vCPUs, summing to 10 min."]}}